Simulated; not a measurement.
{"material": "Re(0001) on MgGa₂O₄(001) (spinel structure)", "family": "metal films on oxides and halides", "design": {"metal": "Re(0001)", "substrate": "MgGa2O4(001)"}, "interface": "Re(0001) on MgGa₂O₄(001) (spinel structure)", "metal_structure": "hcp", "model": "A clean film on a clean face, at 0 K. It is strained to a common cell with at least six of its atoms to a layer, and never to a smaller one or a multiple of that, even where the two lattices match, so it usually meets the face at many different sites. The work of adhesion is the work to part them, or twice the metal's surface energy if that is less. The contact angle follows from it by the Young–Dupré equation.", "method": "r²SCAN+rVV10 with PAW at 450 eV, in the DFT code. The learned potential PET-MAD searched for the face's reconstruction and the film's placing, and DFT relaxed the lowest that it found, with the ceramic's lower half held and the film's outer layers rigid. There is no dipole correction. Each material's crystal and surface energy, and an insulator's band edges, were calculated once beforehand, and aren't among this design's timed runs.", "check_against_measurements": {"summary": "The work of adhesion was compared with published wetting, mostly read at second hand (Harding 1970, Ogino 1973, Li 1992, Gladkikh 2015, and others). Nearly all is of liquid drops, whose works were divided by 0.78, the median ratio of the liquids' measured tensions to the calculated surface energies. On 46 pairs, changes were 0.73 J/m² off, against 0.84 for predicting none, but changes of substrate alone were no better than predicting none, and Fe, Co and Ni on silica came out about 1 J/m² too low. So the least change is supported only for a change of metal. A single contact angle, fitted to all pairs, does better, at 0.60. Pairs that reacted in the laboratory were left out, though some are allowed here, such as Ti on MgO. The angle was not scored, and the height and the barrier are unchecked. Three pairs that were found later, on Y₂O₃ and BaTiO₃, were missed by 0.4 to 0.6 J/m², and leave those figures nearly as they are. Only 16 of the listed crystals were compared, so the rest are unchecked, as are films of Sb, Bi and compounds.", "properties": {"work of adhesion": {"bar": "missed, with an error in a change of 0.73 J/m² where at most 0.45 was allowed, and 73% of signs right where 80% were needed", "least_change_taken_as_resolved": "0.8 J/m²"}}, "failed": {"a work of adhesion's change between two substrates": "an error in a change of 0.68 J/m², against a bar of 0.45 and 0.60 for predicting no change"}}, "warnings": ["This face is polar, so half of its outermost plane was moved to the slab's other side. A real one may be compensated otherwise."], "work_of_adhesion_J_per_m2": 1.14, "work_to_part_J_per_m2": 1.14, "work_to_part_before_sides_relax_J_per_m2": 1.57, "work_to_part_by_PET_MAD_J_per_m2": 0.97, "given_back_as_sides_relax_J_per_m2": {"film": 0.14, "ceramic": 0.29}, "contact_angle_degrees": 130, "metal_surface_energy_J_per_m2": 3.21, "ceramic_surface_energy_mean_of_both_faces_J_per_m2": 1.37, "first_layer_above_highest_ceramic_atom_angstrom": 2.31, "first_layer_to_nearest_ceramic_atom": {"Re–Mg": {"least_angstrom": 2.92, "mean_angstrom": 3.57, "film_atoms": 21, "film_atoms_near_the_least": 7, "near_means_within_angstrom": 0.35}, "Re–O": {"least_angstrom": 2.29, "mean_angstrom": 2.71, "film_atoms": 21, "film_atoms_near_the_least": 11, "near_means_within_angstrom": 0.35}, "Re–Ga": {"least_angstrom": 2.61, "mean_angstrom": 3.12, "film_atoms": 21, "film_atoms_near_the_least": 9, "near_means_within_angstrom": 0.35}}, "in_the_top_angstrom_of_a_cell_of_the_bare_face": "8 O, 3 Mg and 4 Ga", "area_angstrom2": 138.4, "film_principal_strains": [0.0452, -0.0386], "angle_as_laid_between_film_shortest_in_plane_bond_and_face_shortest_repeat_degrees": 0.0, "k_mesh": [3, 2, 1], "electron_barrier_with_HSE06_edges_eV": 1.51, "ceramic_HSE06_gap_on_its_mesh_eV": 5.2, "barrier_range_over_the_middle_atoms_eV": 0.57, "barrier_definition": "The bulk's HSE06 conduction edge, lined up on the electrostatic potential at the slab's middle atoms, less the slab's r²SCAN+rVV10 Fermi level. The range is the span of those atoms' line-ups. That span is between single sites of a thin, relaxed slab, and isn't the mean's error. In 173 test designs the innermost atoms alone moved the mean by at most about 0.25 eV.", "bulk_HSE06_and_r2SCAN_edges_seconds_on_16_CPUs": 27, "structure_relaxed_by_PET_MAD": {"cell_angstrom": [[5.883, 5.883, 0.0], [-11.766, 11.766, 0.0], [0.0, 0.0, 26.541]], "elements": ["Mg", "Mg", "O", "O", "O", "O", "O", "O", "O", "O", "Ga", "Ga", "Ga", "Ga", "Ga", "Ga", "Ga", "Ga", "O", "O", "O", "O", "O", "O", "O", "O", "Mg", "Mg", "Mg", "Mg", "O", "O", "O", "O", "O", "O", "O", "O", "Ga", "Ga", "Ga", "Ga", "Ga", "Ga", "Ga", "Ga", "O", "O", "O", "O", "O", "O", "O", "O", "Mg", "Mg", "Mg", "Mg", "O", "O", "O", "O", "O", "O", "O", "O", "Ga", "Ga", "Ga", "Ga", "Ga", "Ga", "Ga", "Ga", "O", "O", "O", "O", "O", "O", "O", "O", "Mg", "Mg", "Mg", "Mg", "O", "O", "O", "O", "O", "O", "O", "O", "Ga", "Ga", "Ga", "Ga", "Ga", "Ga", "Ga", "Ga", "O", "O", "O", "O", "O", "O", "O", "O", "Mg", "Mg", "Re", "Re", "Re", "Re", "Re", "Re", "Re", "Re", "Re", "Re", "Re", "Re", "Re", "Re", "Re", "Re", "Re", "Re", "Re", "Re", "Re", "Re", "Re", "Re", "Re", "Re", "Re", "Re", "Re", "Re", "Re", "Re", "Re", "Re", "Re", "Re", "Re", "Re", "Re", "Re", "Re", "Re", "Re", "Re", "Re", "Re", "Re", "Re", "Re", "Re", "Re", "Re", "Re", "Re", "Re", "Re", "Re", "Re", "Re", "Re", "Re", "Re", "Re", "Re", "Re", "Re", "Re", "Re", "Re", "Re", "Re", "Re", "Re", "Re", "Re", "Re", "Re", "Re", "Re", "Re", "Re", "Re", "Re", "Re"], "positions_angstrom": [[-1.439, 1.466, 5.757], [-7.322, 7.349, 5.757], [0.004, 5.614, 5.52], [-5.879, 11.498, 5.52], [-0.006, 11.727, 5.5], [-5.889, 17.61, 5.5], [0.004, 2.979, 5.5], [-5.88, 8.862, 5.5], [-0.006, 9.092, 5.522], [-5.889, 14.975, 5.522], [-7.309, 16.177, 5.784], [-1.426, 10.294, 5.784], [-1.409, 4.402, 5.764], [-7.292, 10.286, 5.764], [1.422, 4.412, 5.784], [-4.461, 10.296, 5.784], [1.407, 10.305, 5.764], [-4.476, 16.188, 5.764], [3.06, 5.731, 5.735], [-2.824, 11.614, 5.735], [-3.066, 5.73, 5.709], [-8.949, 11.613, 5.709], [2.822, 3.096, 5.731], [-3.061, 8.98, 5.731], [-2.819, 3.093, 5.712], [-8.702, 8.976, 5.712], [1.44, 1.476, 5.753], [-4.443, 7.359, 5.753], [-0.002, 7.354, 6.497], [-5.885, 13.237, 6.497], [1.621, 4.428, 7.716], [-4.262, 10.312, 7.716], [-4.273, 4.397, 7.688], [-10.156, 10.281, 7.688], [4.261, 4.395, 7.716], [-1.622, 10.278, 7.716], [-1.611, 4.428, 7.688], [-7.494, 10.312, 7.688], [-8.793, 14.712, 7.816], [-2.91, 8.828, 7.816], [2.905, 8.835, 7.774], [-2.978, 14.718, 7.774], [-2.906, 5.873, 7.773], [-8.789, 11.756, 7.773], [2.908, 5.879, 7.814], [-2.975, 11.763, 7.814], [-1.558, 7.348, 7.798], [-7.441, 13.232, 7.798], [4.197, 7.361, 7.781], [-1.686, 13.244, 7.781], [-4.199, 7.348, 7.779], [-10.082, 13.231, 7.779], [1.556, 7.36, 7.799], [-4.328, 13.243, 7.799], [-0.0, 10.296, 8.787], [-5.883, 16.179, 8.787], [-0.0, 4.412, 8.787], [-5.883, 10.296, 8.787], [-2.924, 8.62, 9.783], [-8.834, 14.514, 9.769], [2.935, 8.744, 9.782], [-2.94, 14.602, 9.718], [-2.917, 5.995, 9.784], [-8.831, 11.857, 9.74], [2.94, 6.118, 9.79], [-2.961, 11.962, 9.76], [-10.304, 13.204, 9.746], [-4.417, 7.329, 9.763], [1.464, 7.409, 9.757], [-4.46, 13.256, 9.735], [-1.447, 7.331, 9.804], [-7.339, 13.207, 9.752], [-1.444, 1.498, 9.719], [-7.349, 7.379, 9.721], [-0.05, 2.809, 9.99], [-5.888, 8.692, 9.914], [0.02, 8.683, 10.001], [-5.869, 14.59, 9.916], [0.016, 0.122, 9.947], [-5.843, 6.013, 9.962], [0.014, 6.027, 10.011], [-5.96, 11.858, 9.97], [3.057, 5.882, 11.791], [-3.069, 11.838, 11.761], [-2.95, 4.449, 11.015], [-8.779, 10.264, 10.9], [-1.406, 7.589, 11.961], [-7.278, 13.336, 11.744], [-1.353, 1.29, 11.889], [-7.267, 7.311, 11.734], [1.382, 1.52, 11.773], [-4.481, 7.581, 11.894], [1.417, 7.264, 11.92], [-4.54, 13.179, 11.702], [-5.749, 17.576, 11.91], [-0.152, 11.693, 11.918], [0.177, 5.766, 11.943], [-6.035, 11.816, 11.966], [-0.125, 2.819, 11.996], [-5.919, 8.841, 11.855], [0.11, 8.717, 12.013], [-5.774, 14.684, 11.887], [1.691, 4.502, 12.1], [-4.622, 10.423, 12.097], [1.176, 10.298, 12.049], [-4.436, 16.084, 12.1], [-1.7, 10.459, 12.118], [-7.126, 16.126, 12.064], [-1.219, 4.462, 12.057], [-7.268, 10.219, 12.181], [-2.945, 8.941, 11.771], [2.964, 2.972, 11.754], [-0.052, 19.316, 14.452], [-4.092, 15.469, 14.285], [-6.908, 15.98, 14.304], [-2.03, 17.398, 14.43], [-4.821, 18.01, 14.459], [-7.621, 18.543, 14.403], [-10.426, 19.031, 14.325], [-2.862, 19.85, 14.571], [-5.677, 20.443, 14.581], [-8.494, 21.008, 14.508], [-11.172, 21.671, 14.397], [-13.928, 22.198, 14.324], [-3.827, 22.334, 14.313], [-6.653, 22.89, 14.381], [-9.326, 23.554, 14.497], [-12.14, 24.255, 14.53], [-14.919, 24.76, 14.509], [-7.328, 25.472, 14.302], [-10.13, 26.006, 14.375], [-13.02, 26.709, 14.317], [-10.828, 28.566, 14.326], [-4.418, 13.9, 16.597], [-2.476, 15.843, 16.472], [-5.265, 16.39, 16.463], [-0.459, 17.789, 16.55], [-3.288, 18.344, 16.645], [-6.128, 18.894, 16.631], [-8.917, 19.456, 16.556], [-1.291, 20.342, 16.584], [-4.114, 20.904, 16.633], [-6.965, 21.458, 16.622], [-9.734, 22.014, 16.6], [-12.519, 22.578, 16.525], [-8.067, 16.947, 16.462], [-4.978, 23.402, 16.459], [-7.734, 24.006, 16.526], [-10.529, 24.564, 16.608], [-13.39, 25.12, 16.652], [-11.67, 20.052, 16.456], [-8.561, 26.516, 16.455], [-11.402, 27.067, 16.445], [-15.305, 23.123, 16.521], [-0.09, 19.329, 18.816], [-4.013, 15.406, 18.816], [-6.814, 15.967, 18.816], [-2.052, 17.368, 18.816], [-4.853, 17.928, 18.816], [-7.655, 18.488, 18.816], [-10.456, 19.048, 18.816], [-2.892, 19.889, 18.816], [-5.694, 20.449, 18.816], [-8.495, 21.01, 18.816], [-11.296, 21.57, 18.816], [-14.098, 22.13, 18.816], [-3.732, 22.41, 18.816], [-6.534, 22.971, 18.816], [-9.336, 23.531, 18.816], [-12.137, 24.091, 18.816], [-14.938, 24.652, 18.816], [-7.374, 25.492, 18.816], [-10.176, 26.052, 18.816], [-12.977, 26.613, 18.816], [-11.016, 28.574, 18.816], [-4.386, 13.912, 21.041], [-2.425, 15.874, 21.041], [-5.227, 16.434, 21.041], [-0.464, 17.834, 21.041], [-3.266, 18.395, 21.041], [-6.067, 18.955, 21.041], [-8.869, 19.515, 21.041], [-1.305, 20.356, 21.041], [-4.106, 20.916, 21.041], [-6.908, 21.476, 21.041], [-9.709, 22.037, 21.041], [-12.511, 22.597, 21.041], [-8.028, 16.994, 21.041], [-4.946, 23.438, 21.041], [-7.748, 23.998, 21.041], [-10.55, 24.558, 21.041], [-13.351, 25.118, 21.041], [-11.67, 20.076, 21.041], [-8.588, 26.519, 21.041], [-11.39, 27.08, 21.041], [-15.312, 23.157, 21.041]]}, "structure_relaxed_by_DFT": {"cell_angstrom": [[5.883, 5.883, 0.0], [-11.766, 11.766, 0.0], [0.0, 0.0, 26.541]], "elements": ["Mg", "Mg", "O", "O", "O", "O", "O", "O", "O", "O", "Ga", "Ga", "Ga", "Ga", "Ga", "Ga", "Ga", "Ga", "O", "O", "O", "O", "O", "O", "O", "O", "Mg", "Mg", "Mg", "Mg", "O", "O", "O", "O", "O", "O", "O", "O", "Ga", "Ga", "Ga", "Ga", "Ga", "Ga", "Ga", "Ga", "O", "O", "O", "O", "O", "O", "O", "O", "Mg", "Mg", "Mg", "Mg", "O", "O", "O", "O", "O", "O", "O", "O", "Ga", "Ga", "Ga", "Ga", "Ga", "Ga", "Ga", "Ga", "O", "O", "O", "O", "O", "O", "O", "O", "Mg", "Mg", "Mg", "Mg", "O", "O", "O", "O", "O", "O", "O", "O", "Ga", "Ga", "Ga", "Ga", "Ga", "Ga", "Ga", "Ga", "O", "O", "O", "O", "O", "O", "O", "O", "Mg", "Mg", "Re", "Re", "Re", "Re", "Re", "Re", "Re", "Re", "Re", "Re", "Re", "Re", "Re", "Re", "Re", "Re", "Re", "Re", "Re", "Re", "Re", "Re", "Re", "Re", "Re", "Re", "Re", "Re", "Re", "Re", "Re", "Re", "Re", "Re", "Re", "Re", "Re", "Re", "Re", "Re", "Re", "Re", "Re", "Re", "Re", "Re", "Re", "Re", "Re", "Re", "Re", "Re", "Re", "Re", "Re", "Re", "Re", "Re", "Re", "Re", "Re", "Re", "Re", "Re", "Re", "Re", "Re", "Re", "Re", "Re", "Re", "Re", "Re", "Re", "Re", "Re", "Re", "Re", "Re", "Re", "Re", "Re", "Re", "Re"], "positions_angstrom": [[-1.439, 1.466, 5.757], [-7.322, 7.349, 5.757], [0.004, 5.614, 5.52], [-5.879, 11.498, 5.52], [-0.006, 11.727, 5.5], [-5.889, 17.61, 5.5], [0.004, 2.979, 5.5], [-5.88, 8.862, 5.5], [-0.006, 9.092, 5.522], [-5.889, 14.975, 5.522], [-7.309, 16.177, 5.784], [-1.426, 10.294, 5.784], [-1.409, 4.402, 5.764], [-7.292, 10.286, 5.764], [1.422, 4.412, 5.784], [-4.461, 10.296, 5.784], [1.407, 10.305, 5.764], [-4.476, 16.188, 5.764], [3.06, 5.731, 5.735], [-2.824, 11.614, 5.735], [-3.066, 5.73, 5.709], [-8.949, 11.613, 5.709], [2.822, 3.096, 5.731], [-3.061, 8.98, 5.731], [-2.819, 3.093, 5.712], [-8.702, 8.976, 5.712], [1.44, 1.476, 5.753], [-4.443, 7.359, 5.753], [-0.002, 7.354, 6.497], [-5.885, 13.237, 6.497], [1.621, 4.428, 7.716], [-4.262, 10.312, 7.716], [-4.273, 4.397, 7.688], [-10.156, 10.281, 7.688], [4.261, 4.395, 7.716], [-1.622, 10.278, 7.716], [-1.611, 4.428, 7.688], [-7.494, 10.312, 7.688], [-8.793, 14.712, 7.816], [-2.91, 8.828, 7.816], [2.905, 8.835, 7.774], [-2.978, 14.718, 7.774], [-2.906, 5.873, 7.773], [-8.789, 11.756, 7.773], [2.908, 5.879, 7.814], [-2.975, 11.763, 7.814], [-1.558, 7.348, 7.798], [-7.441, 13.232, 7.798], [4.197, 7.361, 7.781], [-1.686, 13.244, 7.781], [-4.199, 7.348, 7.779], [-10.082, 13.231, 7.779], [1.556, 7.36, 7.799], [-4.328, 13.243, 7.799], [0.0, 10.296, 8.787], [-5.883, 16.179, 8.787], [0.0, 4.412, 8.787], [-5.883, 10.296, 8.787], [-2.927, 8.621, 9.771], [-8.831, 14.514, 9.759], [2.929, 8.742, 9.758], [-2.943, 14.601, 9.715], [-2.925, 5.989, 9.755], [-8.824, 11.859, 9.731], [2.933, 6.107, 9.768], [-2.962, 11.96, 9.75], [-10.312, 13.206, 9.754], [-4.426, 7.331, 9.756], [1.454, 7.409, 9.768], [-4.453, 13.257, 9.755], [-1.448, 7.323, 9.801], [-7.338, 13.208, 9.769], [-1.445, 1.493, 9.728], [-7.343, 7.382, 9.728], [-0.048, 2.81, 9.95], [-5.894, 8.69, 9.894], [0.004, 8.688, 9.96], [-5.872, 14.576, 9.898], [0.017, 0.127, 9.906], [-5.853, 6.014, 9.905], [0.012, 6.03, 9.962], [-5.942, 11.87, 9.937], [3.03, 5.885, 11.751], [-3.031, 11.787, 11.738], [-2.964, 4.442, 10.982], [-8.787, 10.269, 10.904], [-1.39, 7.52, 11.908], [-7.276, 13.33, 11.771], [-1.371, 1.297, 11.82], [-7.261, 7.268, 11.729], [1.365, 1.539, 11.766], [-4.496, 7.512, 11.825], [1.398, 7.285, 11.872], [-4.533, 13.154, 11.735], [-5.778, 17.574, 11.887], [-0.098, 11.693, 11.865], [0.13, 5.797, 11.916], [-6.005, 11.777, 11.925], [-0.16, 2.848, 11.968], [-5.92, 8.819, 11.871], [0.055, 8.757, 11.971], [-5.794, 14.692, 11.88], [1.646, 4.523, 12.078], [-4.569, 10.368, 12.068], [1.18, 10.292, 12.004], [-4.488, 16.096, 12.015], [-1.627, 10.38, 12.078], [-7.178, 16.132, 12.012], [-1.251, 4.476, 12.003], [-7.23, 10.23, 12.099], [-2.953, 8.894, 11.752], [2.938, 2.991, 11.732], [-0.038, 19.325, 14.443], [-4.093, 15.499, 14.333], [-6.912, 16.002, 14.29], [-2.043, 17.387, 14.452], [-4.829, 18.014, 14.437], [-7.62, 18.549, 14.399], [-10.433, 19.057, 14.324], [-2.828, 19.874, 14.549], [-5.638, 20.436, 14.546], [-8.458, 21.015, 14.492], [-11.18, 21.676, 14.392], [-13.93, 22.191, 14.334], [-3.827, 22.359, 14.325], [-6.643, 22.911, 14.4], [-9.349, 23.564, 14.487], [-12.142, 24.247, 14.492], [-14.918, 24.766, 14.473], [-7.353, 25.471, 14.324], [-10.144, 26.03, 14.408], [-13.011, 26.71, 14.362], [-10.843, 28.575, 14.33], [-4.417, 13.918, 16.521], [-2.464, 15.862, 16.496], [-5.257, 16.418, 16.457], [-0.475, 17.816, 16.517], [-3.283, 18.372, 16.586], [-6.123, 18.922, 16.564], [-8.927, 19.486, 16.51], [-1.297, 20.373, 16.532], [-4.104, 20.93, 16.577], [-6.944, 21.469, 16.564], [-9.74, 22.03, 16.545], [-12.524, 22.596, 16.503], [-8.063, 16.976, 16.451], [-4.97, 23.432, 16.446], [-7.745, 24.019, 16.501], [-10.54, 24.576, 16.55], [-13.382, 25.13, 16.557], [-11.692, 20.076, 16.445], [-8.578, 26.542, 16.464], [-11.401, 27.094, 16.458], [-15.317, 23.154, 16.499], [-0.065, 19.366, 18.793], [-3.987, 15.444, 18.793], [-6.789, 16.004, 18.793], [-2.026, 17.405, 18.793], [-4.828, 17.965, 18.793], [-7.629, 18.525, 18.793], [-10.431, 19.086, 18.793], [-2.867, 19.926, 18.793], [-5.668, 20.486, 18.793], [-8.47, 21.047, 18.793], [-11.271, 21.607, 18.793], [-14.073, 22.167, 18.793], [-3.707, 22.447, 18.793], [-6.509, 23.008, 18.793], [-9.31, 23.568, 18.793], [-12.112, 24.128, 18.793], [-14.913, 24.689, 18.793], [-7.349, 25.529, 18.793], [-10.151, 26.089, 18.793], [-12.952, 26.65, 18.793], [-10.991, 28.611, 18.793], [-4.361, 13.95, 21.018], [-2.4, 15.911, 21.018], [-5.201, 16.471, 21.018], [-0.439, 17.872, 21.018], [-3.24, 18.432, 21.018], [-6.042, 18.992, 21.018], [-8.843, 19.552, 21.018], [-1.279, 20.393, 21.018], [-4.081, 20.953, 21.018], [-6.882, 21.514, 21.018], [-9.684, 22.074, 21.018], [-12.485, 22.634, 21.018], [-8.003, 17.031, 21.018], [-4.921, 23.475, 21.018], [-7.723, 24.035, 21.018], [-10.524, 24.595, 21.018], [-13.326, 25.156, 21.018], [-11.645, 20.113, 21.018], [-8.563, 26.556, 21.018], [-11.365, 27.117, 21.018], [-15.287, 23.194, 21.018]]}, "run_times": ["search of a film's placings with PET-MAD (196 atoms): 206 s on 16 vCPUs (AMD EPYC).", "r²SCAN+rVV10 relaxation of a slab, 5 runs (84 to 196 atoms): 63 to 794 s each on 16 vCPUs (AMD EPYC).", "r²SCAN+rVV10 levels of a slab (196 atoms): 438 s on 16 vCPUs (Intel Xeon)."]}